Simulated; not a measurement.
{"formula": "CaZnGe2O6", "space_group": "C2/c", "property": "point defect", "of": {"defect": "interstitial H"}, "method": {"name": "HSE06 supercell at one k-point, with the atoms held where r²SCAN left them after a search in PBEsol, and corrected for its size", "program": "VASP 6.6.1, with our DFT code for the band gap and the permittivities, and pydefect 0.10.1 for the correction", "known_error": "Hydrogen's levels were 0.09 eV from measured ones on average in eight semiconductors, though in wide gaps it came out deep where a shallow state is also seen."}, "notes": ["Charges from +1 to −1 were calculated, in a supercell of 80 atoms whose images lie 10.2 Å apart. There, at one mean-value k-point, away from Γ, VASP relaxed eleven defect structures with PBEsol, and then, with r²SCAN, the best at each charge that the defect held. A relaxation stops, often at its first step in the second functional, once it is predicted to gain under 4 meV more in the first or 8 meV in the second, and that gain is counted. One that runs out of steps may have up to 50 meV left. The size correction (after Kumagai and Oba) uses a static permittivity of 9.9 to 10.4 by axis.", "Only its likeliest places were calculated, so a lower one may have been missed. Only the nearest neighbours are listed, so longer bonds may be left out.", "The remaining notes are on the crystal's structure and ground state.", "The gap in r²SCAN is typically 20 to 30% too narrow, by our tests."], "caution": "Some of these results are doubtful; see the notes after them.", "structure": {"cell": {"a": 10.173, "b": 8.958, "c": 5.434, "beta": 105.26}, "sites": [["Ca", "4e", 0, 0.1956, 0.25], ["Zn", "4e", 0, 0.5916, 0.25], ["Ge", "8f", 0.2157, 0.0986, 0.7732], ["O", "8f", 0.1085, 0.4076, 0.1343], ["O", "8f", 0.1372, 0.2631, 0.6564], ["O", "8f", 0.1413, 0.0294, 0.0153]], "relaxed_in": "r²SCAN", "starting_structure": "a measured one from the Crystallography Open Database"}, "values": {"host_band_gap_eV": 4.5, "stable_charges": [1, -1], "transition_levels": [{"charges": "+1/-1", "above_valence_band_eV": 3.99, "below_conduction_band_eV": 0.51}]}, "ground_state": {"method": "r²SCAN", "program": "our DFT code", "energy_above_hull_meV_per_atom": 10, "magnetic_order": "none"}, "notes_on_the_results": {"notes": ["VASP then ran HSE06 on four of the defect's structures and on the perfect cell, with the atoms held. Those are the states that were stable in r²SCAN or might become so, and the hybrid hasn't tested any other charge. The valence-band top is the perfect cell's highest level, moved by r²SCAN's step from its k-point to the true top, and the gap of 4.5 eV is HSE06's by our DFT code.", "As the Fermi level rises through the gap, the defect's charge goes from +1 to −1. (+1/−1) lies 3.99 eV above the valence-band top and 0.51 eV below the conduction-band bottom. It takes more than one electron at once (negative U), and there the charge 0 lies 0.47 eV higher by a hydrogen-like estimate.", "Counting from the valence-band top, the study from r²SCAN's energies, in the same gap, has (+1/−1) at 3.87 eV.", "At a charge of +1, it has 1 O at 0.99 Å. At a charge of −1, it has 2 Ge at 1.63 Å.", "HSE06 often makes so wide a gap too narrow, by a few tenths of an eV or, in the widest, by over 2 eV, so levels may lie further from one edge or both than is given, and one just inside the true gap may be missed."]}, "run_times": {"this_property": ["Our DFT code, r²SCAN single point (20 atoms, 45 k-points): 20 s on 4 vCPUs (Intel Xeon Platinum 8488C).", "Our DFT code, HSE06 single point with band energies (20 atoms, 30 k-points, bands at 1 k-point): 74 s on 16 vCPUs (Intel Xeon).", "Our DFT code, r²SCAN single point with band energies (20 atoms, 90 k-points, bands at 4 k-points): 11 s on 4 vCPUs (AMD EPYC).", "Our DFT code, r²SCAN DFPT Γ-point phonons, permittivity and Born charges with their ground state (20 atoms, 45 k-points, further k-points of its own for the field's response): 44 s on 16 vCPUs (AMD EPYC).", "pydefect, finite-size charge corrections, 20 runs: 1 to 4 s each on 4 vCPUs (AMD EPYC), summing to 52 s.", "Its runs, timed or not, include those on the perfect crystal, and the semilocal search for the defect's structures."]}}